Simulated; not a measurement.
{"formula": "Hf5Ge4", "space_group": "P6_3/mcm", "property": "electric field gradients and quadrupole couplings", "method": {"name": "r²SCAN", "program": "dft", "known_error": "In our tests on 74 crystals, 83 quadrupole couplings of various elements lay typically 10% from the measured ones, and within 25% four times in five, though small ones can be far off."}, "notes": ["The gradients are for atoms at rest. Vzz is the tensor's principal value of largest size. A coupling is the size of eQVzz/h, for the isotope's tabulated quadrupole moment Q (Stone, IAEA, INDC(NDS)-0833, 2021). A site's number counts its element's sites in the structure's order.", "Spin–orbit coupling is left out, which can move the gradients at and beside Hf. In our tests it moved some heavy elements' by next to nothing, and Bi's in Bi₂Se₃ by over half."], "caution": "Some of these results are doubtful; see the notes after them.", "values": {"sites": {"Hf1": {"Vzz_1e21_V_per_m2": 2.59, "asymmetry": 0.0, "isotope": "177Hf", "quadrupole_coupling_size_MHz": 211, "highest_NQR_line_MHz": 45.2}, "Hf2": {"Vzz_1e21_V_per_m2": -6.85, "asymmetry": 0.94, "isotope": "177Hf", "quadrupole_coupling_size_MHz": 558, "highest_NQR_line_MHz": 108}, "Ge1": {"Vzz_1e21_V_per_m2": 13.5, "asymmetry": 0.0, "Vzz_axis": "along c (towards a neighbouring Ge)", "isotope": "73Ge", "quadrupole_coupling_size_MHz": 64.2, "highest_NQR_line_MHz": 10.7}, "Ge2": {"Vzz_1e21_V_per_m2": 4.54, "asymmetry": 0.71, "Vzz_axis": "along c", "isotope": "73Ge", "quadrupole_coupling_size_MHz": 21.5, "highest_NQR_line_MHz": 3.44}}}, "structure": {"cell": {"a": 8.232, "c": 5.627}, "sites": [["Hf", "4d", "1/3", "2/3", 0], ["Hf", "6g", 0.2732, 0, 0.25], ["Ge", "2b", 0, 0, 0], ["Ge", "6g", 0.6081, 0, 0.25]], "relaxed_in": "r²SCAN", "starting_structure": "a calculated one from the Open Quantum Materials Database"}, "ground_state": {"method": "r²SCAN", "program": "dft", "energy_above_hull_meV_per_atom": 28, "magnetic_order": "none"}, "notes_on_the_results": {"notes": ["By Löwdin's projections, Ge1's p orbital along the axis of Vzz holds 0.86 electrons, and the two across it 1.07 each on average; Ge2's p orbital along the axis of Vzz holds 0.99 electrons, and the two across it 1.06 each on average. These counts move charge from anions to cations, so they compare only between sites with like neighbours, and to about 0.03 electron. In our tests such counts followed large changes of a gradient, but not always those of about 10%.", "At Hf1 and Hf2, a coarser mesh of k-points may change the gradient by up to a quarter, or by 0.04 × 10²¹ V/m² where it is small.", "Where the asymmetry is near 1, Vzz's sign and axis say little.", "The remaining notes are on the crystal's structure and ground state.", "The crystal lies 28 meV per atom above another structure of this formula, one from the Materials Project in space group Pnma."]}, "run_times": {"this_property": ["r²SCAN single point with electric field gradients (18 atoms, 768 k-points): 42 s on 16 vCPUs (Intel Xeon).", "r²SCAN single point with electric field gradients (18 atoms, 324 k-points): 74 s on 4 vCPUs (Intel Xeon).", "r²SCAN single point (18 atoms, 324 k-points): 1.9 min on 4 vCPUs (Intel Xeon).", "Together these used 24 vCPU-minutes."]}}